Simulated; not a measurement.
{"formula": "SrAl2GeO6", "space_group": "C2/c", "property": "point defect", "of": {"defect": "Ge vacancy"}, "method": {"name": "r²SCAN supercell at one k-point, searched from several starting structures in PBEsol, corrected for its size, and set against HSE06's band edges", "program": "VASP 6.6.1, with our DFT code for the band edges and the permittivity, and pydefect 0.10.1 for the correction"}, "notes": ["Charges from +4 to −4 were calculated, in a supercell of 80 atoms whose images lie 10.2 Å apart. There, at one mean-value k-point, away from Γ, VASP relaxed 60 defect structures with PBEsol, and then, with r²SCAN, the best at each charge that the defect held. A relaxation stops, often at its first step in the second functional, once it is predicted to gain under 4 meV more in the first or 8 meV in the second, and that gain is counted. One that runs out of steps may have up to 50 meV left. The size correction (after Kumagai and Oba) uses a static permittivity of 6.3 to 8.3 by axis.", "Only the nearest neighbours are listed, so longer bonds may be left out.", "The remaining notes are on the crystal's structure and ground state.", "The gap in r²SCAN is typically 20 to 30% too narrow, by our tests."], "caution": "Some of these results are doubtful; see the notes after them.", "values": {"stable_charges": null, "transition_levels": null, "formation_energy_with_fermi_level_at_valence_band_top_eV": null, "formation_energy_with_fermi_level_in_mid_gap_eV": null}, "structure": {"cell": {"a": 9.625, "b": 10.931, "c": 5.618, "beta": 110.07}, "sites": [["Sr", "4e", 0, 0.1542, 0.25], ["Al", "8f", 0.2362, 0.08, 0.8419], ["Ge", "4e", 0, 0.6947, 0.25], ["O", "8f", 0.0779, 0.3739, 0.0439], ["O", "8f", 0.1354, 0.2117, 0.698], ["O", "8f", 0.179, 0.0229, 0.0849]], "relaxed_in": "r²SCAN", "starting_structure": "a calculated one from the Alexandria database"}, "ground_state": {"method": "r²SCAN", "program": "our DFT code", "energy_above_hull_meV_per_atom": 60, "magnetic_order": "none"}, "notes_on_the_results": {"notes": ["The band edges are HSE06's, by our DFT code, 5.6 eV apart. Aligned by the mean electrostatic potential, HSE06's valence-band top lies 0.83 eV below r²SCAN's, and its conduction-band bottom 0.29 eV above r²SCAN's, whose gap is 4.49 eV with the supercell's settings. Unless it is said below, a deep level stays put while those edges move, so its depth changes by that edge's shift.", "The defect's levels aren't settled, since at a charge of +4, +3, 0, −3 and −4 the whole cell rearranged. Started from the same rearrangement, the perfect supercell gains nothing that matters in PBEsol, so the rearrangement is the defect's own, and reaches too far for this cell.", "The study goes on without counting those runs of the defect, so none of the numbers below is settled. As the Fermi level rises through the gap, the defect's charge goes from +3 to +2, then +1, then 0, then −1, then −2, then −3, then −4. (+3/+2) lies 0.51 eV above the valence-band top and 5.11 eV below the conduction-band bottom. (+2/+1) lies 0.70 eV above the valence-band top and 4.91 eV below the conduction-band bottom. (+1/0) lies 1.34 eV above the valence-band top and 4.28 eV below the conduction-band bottom. (0/−1) lies 2.94 eV above the valence-band top and 2.67 eV below the conduction-band bottom. (−1/−2) lies 3.18 eV above the valence-band top and 2.43 eV below the conduction-band bottom. (−2/−3) lies 3.92 eV above the valence-band top and 1.70 eV below the conduction-band bottom. (−3/−4) lies 3.93 eV above the valence-band top and 1.69 eV below the conduction-band bottom.", "At a charge of −4, its 4 nearest O (at first 1.73 to 1.76 Å away) move about 0.5 Å outwards. At a charge of −3, with one unpaired electron and 90% of the atoms' spin on two O, its 4 nearest O (at first 1.73 to 1.76 Å away) move by 0.1 to 0.7 Å outwards. At a charge of −2, one Al atom nearby moves 1.5 Å towards the site, and then has 4 O at 1.74 to 1.84 Å, and two O have formed a bond of 1.50 Å. At a charge of −1, with one unpaired electron and 76% of the atoms' spin on one O, one Al atom nearby moves 1.6 Å towards the site, and then has 4 O at 1.74 to 1.85 Å, and two O have formed a bond of 1.47 Å. At a charge of 0, one O atom nearby moves 1.0 Å, and then has 1 O at 1.48 Å and 1 Al at 1.81 Å, while 3 other O atoms move 0.6 to 1.0 Å, and 4 atoms have between them formed 2 O–O bonds of 1.48 Å.", "Formation energy, not settled: 5.42 eV with the Fermi level in mid-gap (2.88 eV at the valence-band top and −3.07 eV at the conduction-band bottom), under the conditions of growth that favour the defect most, with a chemical potential, counted from the element at 0 K, of −3.52 eV for Ge, in equilibrium with O₂ gas at 1000 K and 1 bar, solid SrAl₁₂O₁₉ from the Materials Project, solid Sr₂Al₂GeO₇ (structure by analogy) and solid Sr₃Al₂Ge₄O₁₄ from our own calculations. Under the conditions that favour it least, it costs 3.52 eV more. Where the energy is below zero, the defect would form until it had moved the Fermi level. These energies put the crystal 60 meV per atom above its competing phases of other formulas, so it is taken as level with them, which narrows the chemical potentials' range or fixes them.", "At a charge of −1 the defect can capture a hole from the valence-band top, which frees 2.94 eV. Its luminescence isn't settled, since its levels aren't, so these numbers are only for information. The atoms then move, by 18.0 amu^½ Å in mass-weighted distance, and give 2.66 eV to phonons, so the emission peaks at 0.28 eV. Of that relaxation, 0.31 eV is the correction for the cell's size, mostly for the ions' polarisation beyond it. The motion and its forces are only those within the cell. By the forces that set off that motion, the phonons' mean energy is 23 meV, and so the Huang–Rhys factor is 114. That makes the band 0.59 eV wide at half its height in the cold, and 0.90 eV at 300 K. The two states' parabolas cross 0.01 eV up, which is the classical barrier to capture without light. Any error in HSE06's gap passes into these energies.", "At a charge of +4, +3, +1, 0, −2, −3 and −4 at least one starting structure didn't settle, or rearranged the whole cell, and is left out. At a charge of −2 or above, the vacancy's holes can bond the anions around it in many ways. So further starting structures brought those anions together, or moved one towards the empty site. The most promising new structures, if any, were also relaxed in r²SCAN, and count where it finds them clearly lower. A still lower one isn't ruled out.", "These further numbers aren't settled. States at a charge of +4, +3, −3 and −4 aren't counted, since the whole cell rearranged. If they are counted, then by r²SCAN's own states, at +4, +3, +2, +1, 0, −1, −2, −3 and −4, (+3/+1) lies 0.75 eV above the valence-band top, (−1/−3) lies 2.56 eV below the conduction-band bottom, (−3/−4) lies 1.50 eV below the conduction-band bottom and the uncounted state at a charge of +4 misses being stable by 0.98 eV."], "on_the_method": {"known_error": "This sort of defect wasn't checked systematically, but donors' levels deeper than 0.1 eV were 0.4 eV from measured ones on average, and anion vacancies' 0.6 eV; formation energies were 0.5 eV off for Schottky and Frenkel pairs, nearly all in halides, and a like calculation of neutral oxygen vacancies was 0.8 eV off."}}, "run_times": {"this_property": ["Our DFT code, r²SCAN single point (20 atoms, 36 k-points): 25 s on 4 vCPUs (Intel Xeon).", "Our DFT code, HSE06 single point (20 atoms, 24 k-points): 62 s on 16 vCPUs (Intel Xeon).", "Our DFT code, r²SCAN single point with band energies (20 atoms, 75 k-points, bands at 4 k-points): 32 s on 4 vCPUs (Intel Xeon).", "Our DFT code, r²SCAN DFPT Γ-point phonons, permittivity and Born charges with their ground state (20 atoms, 36 k-points, further k-points of its own for the field's response): 82 s on 16 vCPUs (Intel Xeon).", "pydefect, finite-size charge corrections, 62 runs: 2 to 4 s each on 4 vCPUs, summing to 2.3 min.", "Its runs, timed or not, include those on the perfect crystal, and any on an element, but not those behind its hull of competing phases."]}}